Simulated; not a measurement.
{"formula": "Ba4FeRe2O12", "space_group": "C2/m", "property": "band gap", "method": {"name": "HSE06, without phonons or spin–orbit coupling, but for the values that name the coupling", "program": "dft", "known_error": "In our tests on 44 magnetic insulators of 3d metals, HSE06 missed the measured gap, mostly an edge of absorption, by 0.7 eV on average, and was usually too wide."}, "notes": ["Whether the gap is direct is judged in the zone of the magnetic cell, which is twice as large as the crystal's primitive cell and folds its bands.", "That is with the moments along c, and is only an estimate, since a magnet's band edges may be other states in the two methods.", "The remaining notes are on the crystal's structure and ground state.", "r²SCAN+U can choose the wrong magnetic order, or give one to a crystal that really has none.", "With a U, an order of the d orbitals can distort a crystal far more than it really does."], "values": {"band_gap_eV": 1.21, "gap_type": "indirect, but nearly direct", "least_direct_gap_eV": 1.23, "band_gap_with_spin_orbit_eV": 1.18, "sizes_of_the_largest_moments_within_atomic_spheres_μB": {"Fe": 3.5}}, "structure": {"cell": {"a": 9.86, "b": 5.77, "c": 9.874, "beta": 110.03}, "sites": [["Ba", "4i", 0.1301, 0, 0.3929], ["Ba", "4i", 0.2919, 0, 0.875], ["Fe", "2a", 0, 0, 0], ["Re", "4i", 0.4184, 0, 0.2588], ["O", "4i", 0.2137, 0, 0.1305], ["O", "4i", 0.3906, 0, 0.6362], ["O", "8j", 0.0486, 0.2681, 0.867], ["O", "8j", 0.1276, 0.268, 0.6376]], "relaxed_in": "r²SCAN+U (U = 2.5 eV on Fe)", "starting_structure": "a guess, made by putting other elements into another crystal's structure, and relaxing or resizing it with learned potentials"}, "ground_state": {"method": "r²SCAN+U", "program": "dft", "energy_above_hull_meV_per_atom": 0, "band_gap_eV": 0.85, "band_gap_with_spin_orbit_eV": 0.82, "magnetic_order": "antiferromagnetic"}, "notes_on_the_results": {"notes": ["The gap with spin–orbit coupling is HSE06's, less the 0.03 eV that the coupling takes from the gap in r²SCAN+U on this structure.", "The remaining notes are on the crystal's structure and ground state.", "The crystal's relaxation began in space group R-3m with 19 atoms in the primitive cell, and didn't keep that symmetry."]}, "run_times": {"this_property": ["HSE06 single point with band energies, 2 runs (38 atoms, 18 k-points, bands at 9 k-points, spin-polarised): 88 s to 1.7 min each on 32 vCPUs.", "PBEsol+U single point, 2 runs (38 atoms, 8 k-points, spin-polarised): 13 to 30 s each on 4 vCPUs (AMD EPYC).", "PBEsol+U search for the lowest filling of the orbitals (38 atoms, 8 k-points, spin-polarised, light settings): 67 s on 4 vCPUs (AMD EPYC).", "Together these used 1.8 vCPU-hours."]}}